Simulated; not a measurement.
{"title": "A matched pair for the selective deposition of HfO₂: HfCl₄, with aniline as the inhibitor, on Cu(111) and on ZrO₂", "precursor": "HfCl₄ [hafnium tetrachloride]", "inhibitor": "aniline", "co-reactant": "H₂O [water]", "series": ["Selective deposition: HfCl₄ [hafnium tetrachloride], after each inhibitor, on two surfaces. The first is bare Cu(111), and the second is hydroxylated monoclinic ZrO₂(-111), with 4.5 bridging OH per nm²", "Selective deposition: HfCl₄ [hafnium tetrachloride], after aniline, on two surfaces. The first is bare Cu(111), and the second is each member in turn"], "method": "Plane-wave PAW DFT, on periodic slabs. Learned potentials quenched any glass and proposed the poses and paths, and r²SCAN+rVV10 refined the lowest, so it gives the structures, bond lengths and charges. The other functionals' energies are single points on those structures, with hybrids only where the slab has a gap. A lower pose or path may exist, and only a few sorts of first reaction were searched. On a layer those were up to three sorts at what is left of the surface, and one attack on the inhibitor.", "known_errors": "Such calculations failed our test of whether they predict a measured selectivity. A kinetic rule, which we fixed beforehand, turned their energies into a call of growth on one surface, on the other, or with no selectivity. It was right for 22 of 50 published cases (44%), where always saying “no selectivity” is right for 25. Of the 25 selective cases it got 6 and had 3 backwards, and it called 9 of the other 25 selective. Where all the functionals agreed it was right for 19 of 38. On 24 further cases it got 11, as does that same guess. This tests the slabs, the energies and that rule together, and says nothing of any one energy's accuracy. The simpler comparisons of rates that are given here weren't tested themselves, and neither they nor the methods' agreement should be read as a forecast of whether or where a film grows. Each surface is one small, ideal patch, which is taken to stay as it is. A rate is that of the most reactive site that was found, however scarce, so a face with few such sites can seem as reactive as one with many. Steps, grain boundaries, dirt, later reactions, the precursor's decomposition in the gas and the growth of nuclei are left out, so a ratio of first steps' rates isn't a film's selectivity. This method's transition states missed our check against measurements: r²SCAN+rVV10 put 18 of 19, mostly of small molecules on silicon and metals, lower against the gas than experiments do, and was off by 0.38 eV on average (76% of their mean size, or 3.7 decades in a rate at 250 °C), and rev-vdW-DF2 by 0.30 eV (59%). A second check judged r²SCAN+rVV10's mean errors by pass marks that we fixed beforehand. Its measurements are mostly of small molecules, and its desorptions mostly of weakly bound ones, near 200 K. The 55 free-energy barriers to desorption from metals were 22% off, mostly too high, which passes, but is no better than guessing one value for all (rev-vdW-DF2 was 30% off, mostly too low, and misses). Without Au and Ag r²SCAN+rVV10's error is 32%, which would miss. The 31 on bare oxides and graphite were 18% off, which passes (rev-vdW-DF2 was 29% off, and misses). The 20 prefactors of desorption were 1.5 decades off, mostly too high, which only just passes, but is no better than guessing one value for all. The 16 free-energy barriers to a first reaction on metals were 26% off, mostly too low, which misses (rev-vdW-DF2 was 26% off, mostly too low, and misses). The 14 free-energy barriers to a layer's decomposition on metals were 51% off, mostly too high, which misses, and is no better than guessing one value for all (rev-vdW-DF2 was 50% off, and misses). The worst was four times too high, in a perfect layer that left its fragments no free site, and 3 more layers gave no value. The 10 chances that a precursor reacts at a collision were 4.2 decades off, too high in 8, which misses, and is no better than guessing one value for all (rev-vdW-DF2 was 4.0 decades off, too high in 8, and misses). About half of those references are our estimates from the dose that saturates a face, whereas the calculation is for its best site. The 12 chances that H₂ or CH₄ reacts at a collision with a metal were 1.6 decades off, too high in 12, which passes (rev-vdW-DF2 was 1.0 decades off, too high in 10, and passes). The 43 full layers' densities were 27% off, which misses. On metals the outcome was right for 42 of 43 molecules that react on heating, and 18 of 27 that leave whole, which misses. Another 5 of its slowest cases hadn't ended. No rate was checked for a precursor of Mo, Ru or Hf, on a native oxide, or for any precursor on a layer.", "definitions": "Energies are electronic ones, in eV, with no zero-point term. A binding energy, a top and a reaction energy count from the surface and the molecule apart, and are negative where they lie lower. A reaction's top is its highest saddle, or what stands in for one, and its products may lie higher still. Its barrier is that top above the whole molecule's bound state, as it's given. No barrier was searched between that state and the gas or a path's start, so the desorption barrier is taken as the binding's size. A reaction's values are those of the site where its path was followed, and its product may lie lower at another. A table of the fastest reaction's rates takes each method's own fastest at each temperature. But on a layer each reaction's way in from the gas was followed too, and gives the top where it's the harder step. A layer's loss counts from the intact layer, with any co-reactant apart. It's that of one of the better-held molecules, so a weaker one may go sooner, and the last ones later. A method that has no value for it is given r²SCAN+rVV10's in the fates. Those and the uptakes are a freshly dosed layer's, before any co-reactant. A star marks what is bound to the surface, and ·H a molecule or ligand that has taken up a hydrogen.", "rates": {"about": "Rates are by transition-state theory, from each named method's energies on r²SCAN+rVV10's structures, with a value for each temperature. The spread is the range of the methods' logarithms. rev-vdW-DF2 and optB88-vdW are close kin, so their agreement shows little. Gases are ideal, with their translation, rigid rotation, symmetry number and spin. Calculated vibrations are r²SCAN+rVV10's harmonic ones, of the whole molecule and of the surface's light atoms that it engages. A small imaginary one counts as real, and any under 50 cm⁻¹ is raised to that. Vibrations from the clean face are r²SCAN+rVV10's harmonic ones for the same sort of state without the inhibitor, so they leave out any entropy that crowding takes. Estimated vibrations come from a rule of ours, which turns a gas's rigid motions into soft vibrations and is fitted to calculated ones, so their prefactors are only typical ones. On 919 calculated states, most of them outside that fit, it misses the free energy's thermal part by 12% on average (about 13-fold in a rate at 280 °C), and by far more with bulky ligands, so it's shifted to match a like calculated state where there is one. Every site is taken to cover 0.2 nm², to match the calculated one, to ignore its neighbours and to trap each molecule that strikes it while it's empty. Desorption follows from that by detailed balance. “At once” marks a constant over kT/h, about 10¹³ s⁻¹, where this theory fails and no spread is given. A reaction's rate is how fast an unreacted site is converted for good, if that were its only reaction. A product can fall back until its by-product leaves, or until a further step uses it up, which is assumed to take a second. Only the time that a site spends unreacted is counted, so a rate can exceed that step's. A layer's group that leaves as a molecule counts as lost only once it's in the gas. An H atom that splits off an arriving molecule on a metal is assumed not to return. The rate includes the wait for a molecule, so it can't exceed the collisions, and methods that all reach that limit may still differ on the barrier. Tunnelling, other conformers and a weakly bound molecule's free gliding are left out, so the spread isn't the whole error. These are single steps on an ideal face, and not rates of growth.", "celsius": [150, 250, 350], "pressures_Pa": {"precursor": 10, "inhibitor": 100, "co-reactant": 100}}, "surfaces": {"Cu(111)": {"is": "bare Cu(111)", "work_function_eV": {"r²SCAN+rVV10": 4.93}}, "ZrO₂": {"is": "hydroxylated monoclinic ZrO₂(-111), with 4.5 bridging OH per nm²", "note": "Every OH bridges two Zr, whereas half of those on the like face of HfO₂ are terminal, so the two differ in their sites as well as their cation.", "slab's_band_edges_from_the_vacuum_eV": {"r²SCAN+rVV10": {"highest_filled": -6.52, "lowest_empty": -2.09}, "HSE06-D3(BJ)": {"highest_filled": -7.22, "lowest_empty": -1.67}}}}, "precursor_on_the_clean_surfaces": {"Cu(111)": {"cell": "0.88 nm², 64 atoms before the gas, 4×4 k-points and 510 eV", "whole_molecule": {"held_by": "4 bonds between its Hf and the face's Cu and 3 bonds between its Cl and the face's Cu", "shortest_distances_Å": {"its Hf to the face's Cu": 2.51, "its Cl to the face's Cu": 2.43}, "its_most_stretched_bond": "Hf–Cl, by 8%", "bader_charge_of_the_bound_molecule_e": -0.3, "binding_energy_eV": {"r²SCAN+rVV10": -1.24, "rev-vdW-DF2": -0.72, "optB88-vdW": -0.78, "spread": "0.52 eV (42%)"}, "vibrations": "calculated", "desorption": {"log10_prefactor_per_second_at_250_C": 16.5, "log10_rate_constant_per_second": {"r²SCAN+rVV10": [3.0, 5.6, 7.4], "rev-vdW-DF2": [9.2, 10.6, 11.6], "optB88-vdW": [8.5, 10.1, 11.1], "spread": [6.2, 5.0, 4.2]}}}, "fastest_reaction_by_r²SCAN+rVV10_at_250_C": {"equation": "HfCl₄ → HfCl₃* + Cl*", "doubts": ["Some of these results are doubtful; see the notes after them."], "sort": "scission of its Hf–Cl bond", "lengths_at_its_top_Å": {"Hf–Cl, parting": 2.95}, "bader_charge_of_the_gas's_atoms_at_its_end_e": -0.21, "vibrations": "calculated", "log10_prefactor_per_second_at_250_C": 12.8, "notes_on_the_results": {"doubts": ["By r²SCAN+rVV10 at 250 °C its product mostly falls back, so its rate rests on the assumed further step, and would be higher if that is quicker, as when its parts move apart on the metal or one of them desorbs."]}}}, "ZrO₂": {"cell": "1.33 nm², 126 atoms before the gas, 1×1 k-points and 540 eV", "doubts": ["Some of these results are doubtful; see the notes after them."], "whole_molecule": {"held_by": "2 bonds between its Hf and the face's O, 2 bonds between its Cl and the face's Zr and 1 hydrogen bond between its Cl and the face's H", "shortest_distances_Å": {"its Hf to the face's O": 2.09, "its Cl to the face's Zr": 2.78, "its Cl to the face's H": 2.09}, "its_most_stretched_bond": "Hf–Cl, by 11%", "bader_charge_of_the_bound_molecule_e": -0.18, "binding_energy_eV": {"r²SCAN+rVV10": -3.46, "rev-vdW-DF2": -2.94, "optB88-vdW": -3.14, "HSE06-D3(BJ)": -3.88, "ωB97M-V": -3.7, "spread": "0.94 eV (27%)"}, "vibrations": "calculated", "desorption": {"log10_prefactor_per_second_at_250_C": 17.4, "log10_rate_constant_per_second": {"r²SCAN+rVV10": [-22.8, -15.1, -9.9], "rev-vdW-DF2": [-16.5, -10.0, -5.6], "optB88-vdW": [-18.9, -12.0, -7.3], "HSE06-D3(BJ)": [-27.7, -19.1, -13.2], "ωB97M-V": [-25.6, -17.3, -11.8], "spread": [11.2, 9.1, 7.6]}}}, "fastest_reaction_by_r²SCAN+rVV10_at_250_C": {"equation": "O–H* + HfCl₄ → O–HfCl₃* + HCl", "doubts": ["Some of these results are doubtful; see the notes after them."], "sort": "exchange of its Cl with the face's O–H", "lengths_at_its_top_Å": {"O–H, parting": 1.11, "H–Cl, forming": 1.68, "Hf–O, forming": 1.95}, "reaction_energy_with_the_by_product_in_the_gas_eV": {"r²SCAN+rVV10": -1.85, "rev-vdW-DF2": -1.54, "optB88-vdW": -1.66, "HSE06-D3(BJ)": -2.25, "ωB97M-V": -2.0, "spread": "0.71 eV (38%)"}, "desorption_barrier_of_the_by_product_eV": {"rev-vdW-DF2": 0.51, "HSE06-D3(BJ)": 0.61, "ωB97M-V": 0.51}, "vibrations": "calculated and estimated", "log10_prefactor_per_second_at_250_C": 13.2, "notes_on_the_results": {"doubts": ["A stretch of its way has no located saddle, and a higher one may lie there.", "Its top has no imaginary vibration among the atoms that were moved, so it's very flat, or needs more of the face to move.", "One of its bonds parts where no saddle was located, so its saddle is that of another stage.", "Its saddle is very loose, or another motion's."]}}, "other_reactions": [{"equation": "HfCl₄ → HfCl₃* + Cl*", "doubts": ["Some of these results are doubtful; see the notes after them."], "notes_on_the_results": {"doubts": ["At 250 °C its product mostly falls back.", "Its product is only a shoulder just past the saddle, and no settled form of it was found.", "Its top has no imaginary vibration among the atoms that were moved, so it's very flat, or needs more of the face to move.", "Its saddle is very loose, or another motion's."]}}], "notes_on_the_results": {"doubts": ["The face has rearranged under the bound molecule, in that 1 of its Zr–O bonds parted. The binding includes that, and no barrier to it was searched for."]}}}, "inhibitor_on_the_clean_surfaces": {"Cu(111)": {"cell": "0.88 nm², 64 atoms before the gas, 4×4 k-points and 510 eV", "whole_molecule": {"held_by": "1 bond between its N and the face's Cu", "shortest_distances_Å": {"its N to the face's Cu": 2.21}, "bader_charge_of_the_bound_molecule_e": 0.06, "binding_energy_eV": {"r²SCAN+rVV10": -1.18, "rev-vdW-DF2": -0.86, "optB88-vdW": -0.96, "spread": "0.32 eV (27%)"}, "vibrations": "calculated", "desorption": {"log10_prefactor_per_second_at_250_C": 17.2, "log10_rate_constant_per_second": {"r²SCAN+rVV10": [4.3, 6.8, 8.4], "rev-vdW-DF2": [9.8, 11.0], "optB88-vdW": [6.9, 8.9, 10.2]}}}, "fastest_reaction_by_r²SCAN+rVV10_at_250_C": {"equation": "aniline → NHPh* + H*, by N–H scission", "doubts": ["Some of these results are doubtful; see the notes after them."], "sort": "scission of its N–H bond", "lengths_at_its_top_Å": {"N–H, parting": 1.62}, "bader_charge_of_the_gas's_atoms_at_its_end_e": -0.78, "vibrations": "calculated", "log10_prefactor_per_second_at_250_C": 12.5, "notes_on_the_results": {"doubts": ["By r²SCAN+rVV10 at 250 °C its H could return within a second, so its rate holds only if that H is carried off.", "Its reaction energy is that of a lower form of the product, to which no way was calculated."]}}, "other_reactions": [{"equation": "aniline → C₆H₆N* + H*, by C–H scission"}]}, "ZrO₂": {"cell": "1.33 nm², 126 atoms before the gas, 1×1 k-points and 540 eV", "doubts": ["Some of these results are doubtful; see the notes after them."], "whole_molecule": {"held_by": "1 bond between its N and the face's Zr and 1 hydrogen bond between its H and the face's O", "shortest_distances_Å": {"its N to the face's Zr": 2.45, "its H to the face's O": 1.93}, "bader_charge_of_the_bound_molecule_e": 0.06, "binding_energy_eV": {"r²SCAN+rVV10": -1.61, "rev-vdW-DF2": -1.47, "optB88-vdW": -1.65, "HSE06-D3(BJ)": -1.82, "ωB97M-V": -1.69, "spread": "0.35 eV (22%)"}, "vibrations": "calculated", "desorption": {"log10_prefactor_per_second_at_250_C": 17.7, "log10_rate_constant_per_second": {"r²SCAN+rVV10": [-0.1, 3.3, 5.6], "rev-vdW-DF2": [1.6, 4.7, 6.8], "optB88-vdW": [-0.5, 3.0, 5.3], "HSE06-D3(BJ)": [-2.6, 1.3, 3.9], "ωB97M-V": [-1.1, 2.6, 5.0], "spread": [4.2, 3.4, 2.9]}}}, "fastest_reaction_by_r²SCAN+rVV10_at_250_C": {"equation": "OH* + aniline → NHPh* + H₂O", "sort": "condensation of its N–H with the face's O–H group", "lengths_at_its_top_Å": {"N–H, parting": 1.36, "H–O, forming": 1.17, "Zr–N, forming": 2.34}, "reaction_energy_with_the_by_product_in_the_gas_eV": {"r²SCAN+rVV10": 0.06, "rev-vdW-DF2": 0.13, "optB88-vdW": 0.01, "HSE06-D3(BJ)": -0.18, "ωB97M-V": -0.02, "spread": "0.31 eV"}, "desorption_barrier_of_the_by_product_eV": {"r²SCAN+rVV10": 1.26, "rev-vdW-DF2": 1.11, "optB88-vdW": 1.16, "HSE06-D3(BJ)": 1.22, "ωB97M-V": 1.22, "spread": "0.15 eV (12%)"}, "vibrations": "calculated", "log10_prefactor_per_second_at_250_C": 12.4}, "other_reactions": [{"equation": "aniline → NHPh* + H*, by N–H scission", "notes_on_the_results": {"doubts": ["At 250 °C its product mostly falls back."]}}], "notes_on_the_results": {"doubts": ["The face has rearranged under the bound molecule, in that 1 of its Zr–O bonds parted. The binding includes that, and no barrier to it was searched for."]}}}, "inhibitor_layers": {"Cu(111)": {"form": "a layer of C₆H₆N from aniline, held by N–Cu bonds (aniline → C₆H₆N* + ½ H₂)", "height_Å": 6.4, "bonds_to_the_face": {"N–Cu": {"for_each_molecule": 2.0, "mean_Å": 2.04}}, "share_of_the_face_hidden_from_above": 1.0, "widest_opening_from_above_Å": 0.1, "widest_opening_with_one_missing_Å": 1.8, "energy_of_adding_the_first_eV": {"r²SCAN+rVV10": -0.46, "rev-vdW-DF2": -0.1, "optB88-vdW": -0.18, "spread": "0.36 eV (78%)"}, "loss_by_H₂O": {"equation": "C₆H₆N* + H₂O → aniline + OH*", "doubts": ["Some of these results are doubtful; see the notes after them."], "reaction_energy_with_the_by_product_in_the_gas_eV": {"r²SCAN+rVV10": 0.24, "rev-vdW-DF2": 0.18, "optB88-vdW": 0.34, "spread": "0.16 eV (67%)"}, "the_same_with_the_product_settled_to_a_lower_form_which_the_rates_do_not_use_eV": {"r²SCAN+rVV10": 0.1, "rev-vdW-DF2": 0.03, "optB88-vdW": 0.17, "spread": "0.14 eV (140%)"}, "vibrations": "calculated", "log10_rate_per_molecule_per_second": {"r²SCAN+rVV10": [0.7, 0.9, 1.0], "rev-vdW-DF2": [-0.9, -0.4, 0.0], "optB88-vdW": [-0.5, 0.0, 0.3], "spread": [1.6, 1.3, 1.0]}, "notes_on_the_results": {"doubts": ["The layer is crowded, in that its weakest molecule gains 0.6 eV less than a lone one in r²SCAN+rVV10. Any one molecule's loss can relieve that, so a fast loss may only thin the layer."]}}, "notes_on_the_results": {"doubts": ["At 200 °C, with the inhibitor at 100 Pa and what it gives off at 0.1 Pa, this layer's free energy is about 1.2 eV a cell above that of the clean face, by r²SCAN+rVV10 and a lone molecule's thermal terms. So it would fill only with more of the inhibitor, or less of that gas."]}}, "ZrO₂": {"form": "a layer of C₆H₆N from aniline, held by N–Zr bonds, in place of some of the face's OH (aniline + OH* → C₆H₆N* + H₂O)", "molecules_in_the_cell": 3, "molecules_per_nm2": 2.3, "height_Å": 3.4, "bonds_to_the_face": {"N–Zr": {"for_each_molecule": 1.0, "mean_Å": 2.18}, "C–Zr": {"for_each_molecule": 0.3, "mean_Å": 2.8}}, "share_of_the_face_hidden_from_above": 0.75, "widest_opening_from_above_Å": 3.0, "widest_opening_with_one_missing_Å": 6.3, "face's_protons_left_in_the_cell": {"O–H": 3}, "energy_of_adding_the_first_eV": {"r²SCAN+rVV10": 0.06, "rev-vdW-DF2": 0.13, "optB88-vdW": 0.01, "HSE06-D3(BJ)": -0.19, "ωB97M-V": -0.02, "spread": "0.32 eV"}, "loss_by_heat": {"equation": "C₆H₆N* + H* → aniline", "note": "In r²SCAN+rVV10 its top is crossed far faster than this, and the rate is set by the escape of what leaves.", "reaction_energy_with_the_by_product_adsorbed_eV": {"r²SCAN+rVV10": -0.1, "rev-vdW-DF2": -0.18, "optB88-vdW": -0.2, "HSE06-D3(BJ)": -0.12, "ωB97M-V": -0.1, "spread": "0.10 eV (100%)"}, "reaction_energy_with_the_by_product_in_the_gas_eV": {"r²SCAN+rVV10": 1.62, "rev-vdW-DF2": 1.35, "optB88-vdW": 1.58, "HSE06-D3(BJ)": 1.8, "ωB97M-V": 1.77, "spread": "0.45 eV (28%)"}, "vibrations": "calculated", "log10_rate_per_molecule_per_second": {"r²SCAN+rVV10": [-1.3, 2.4, 4.8], "rev-vdW-DF2": [1.2, 4.4, 6.6], "optB88-vdW": [-1.7, 2.1, 4.6], "HSE06-D3(BJ)": [-3.5, 0.6, 3.3], "ωB97M-V": [-3.0, 1.0]}}, "loss_by_H₂O": {"equation": "C₆H₆N* + H₂O → aniline + OH*", "doubts": ["Some of these results are doubtful; see the notes after them."], "reaction_energy_with_the_by_product_in_the_gas_eV": {"r²SCAN+rVV10": 0.1, "rev-vdW-DF2": 0.03, "optB88-vdW": 0.19, "HSE06-D3(BJ)": 0.35, "ωB97M-V": 0.19, "spread": "0.32 eV (320%)"}, "vibrations": "calculated", "log10_rate_per_molecule_per_second": {"r²SCAN+rVV10": [0.9, 4.2, 5.5], "rev-vdW-DF2": [3.2, 5.4, 5.3], "optB88-vdW": [0.3, 3.8], "HSE06-D3(BJ)": [-2.0, 1.9, 4.0], "ωB97M-V": [-0.5, 3.2]}, "notes_on_the_results": {"doubts": ["Its path passes through a minimum at -1.50 eV in r²SCAN+rVV10, and its rate includes the wait there, with another state's vibrations standing in for that minimum's."]}}}}, "precursor_on_a_full_layer": {"ZrO₂": {"note": "These take the layer as given, though r²SCAN+rVV10 doesn't show it to stay at 250 or 350 °C.", "cell": "1.33 nm², with 159 atoms in the slab and its layer, 1×1 k-points and a cutoff of 540 eV", "doubts": ["Some of these results are doubtful; see the notes after them."], "not_searched": ["The clean face's reaction HfCl₄ → HfCl₃* + Cl* wasn't searched here."], "whole_molecule": {"held_by": "bonding of its Hf to the face's O, bonding of its Cl to the face's Zr, bonding of its Hf to an inhibitor's N, hydrogen bonding of its Cl to the face's H and hydrogen bonding of its Cl to an inhibitor's H", "shortest_distances_Å": {"its Hf to an inhibitor's N": 2.35, "its Cl to the face's Zr": 2.62, "its Hf to the face's O": 2.22}, "height_of_its_Hf_above_the_undisturbed_layer's_highest_heavy_atom_Å": -1.6, "bader_charge_of_the_bound_molecule_e": -0.13, "binding_energy_eV": {"r²SCAN+rVV10": -1.58, "rev-vdW-DF2": -1.23, "optB88-vdW": -1.47, "HSE06-D3(BJ)": -1.93, "ωB97M-V": -2.01, "spread": "0.78 eV (49%)"}, "vibrations": "estimated", "desorption": {"log10_prefactor_per_second_at_250_C": 17.3, "log10_rate_constant_per_second": {"r²SCAN+rVV10": [-0.3, 3.1, 5.4], "rev-vdW-DF2": [4.0, 6.6, 8.3], "optB88-vdW": [1.2, 4.3, 6.3], "HSE06-D3(BJ)": [-4.4, -0.2, 2.6], "ωB97M-V": [-5.3, -1.0, 1.9], "spread": [9.3, 7.6, 6.4]}}}, "notes_on_the_results": {"doubts": ["Other bonds changed too, or an inhibitor was pushed up, and the energies include that."]}}}, "precursor_on_a_layer_with_one_molecule_missing": {"Cu(111)": {"note": "These take the layer as given, though r²SCAN+rVV10 doesn't show it to stay at 350 °C.", "cell": "1.48 nm², with 199 atoms in the slab and its layer, 2×2 k-points and a cutoff of 510 eV", "not_searched": ["The products of scission of its Hf–Cl bond didn't keep their bonds as DFT relaxed them."], "whole_molecule": {"held_by": "no bond or hydrogen bond, going by distances", "shortest_distances_Å": {"its Hf to an inhibitor's H": 3.23}, "height_of_its_Hf_above_the_undisturbed_layer's_highest_heavy_atom_Å": 3.1, "bader_charge_of_the_bound_molecule_e": -0.01, "binding_energy_eV": {"r²SCAN+rVV10": -0.38, "rev-vdW-DF2": -0.32, "optB88-vdW": -0.5, "spread": "0.18 eV (47%)"}, "vibrations": "estimated", "desorption": {"log10_rate_constant_per_second": {"r²SCAN+rVV10": ["at once", "at once", "at once"], "rev-vdW-DF2": ["at once", "at once", "at once"], "optB88-vdW": [11.8, 12.8, "at once"]}}}}, "ZrO₂": {"note": "These take the layer as given, though r²SCAN+rVV10 doesn't show it to stay at 250 or 350 °C.", "cell": "1.33 nm², with 148 atoms in the slab and its layer, 1×1 k-points and a cutoff of 540 eV", "doubts": ["Some of these results are doubtful; see the notes after them."], "not_searched": ["The clean face's reaction HfCl₄ → HfCl₃* + Cl* wasn't searched here."], "whole_molecule": {"held_by": "bonding of its Hf to the face's O, bonding of its Cl to the face's Zr, hydrogen bonding of its Cl to the face's H and hydrogen bonding of its Cl to an inhibitor's H", "shortest_distances_Å": {"its Cl to the face's Zr": 2.72, "its Hf to the face's O": 2.09}, "height_of_its_Hf_above_the_undisturbed_layer's_highest_heavy_atom_Å": -1.5, "bader_charge_of_the_bound_molecule_e": -0.17, "binding_energy_eV": {"r²SCAN+rVV10": -2.91, "rev-vdW-DF2": -2.44, "optB88-vdW": -2.69, "HSE06-D3(BJ)": -3.28, "ωB97M-V": -3.19, "spread": "0.84 eV (29%)"}, "vibrations": "estimated", "desorption": {"log10_prefactor_per_second_at_250_C": 17.3, "log10_rate_constant_per_second": {"r²SCAN+rVV10": [-16.0, -9.6, -5.3], "rev-vdW-DF2": [-10.4, -1.5], "optB88-vdW": [-13.5, -7.6], "HSE06-D3(BJ)": [-20.5, -13.2, -8.4], "ωB97M-V": [-19.3, -12.3, -7.6]}}}, "notes_on_the_results": {"doubts": ["Other bonds changed too, or an inhibitor was pushed up, and the energies include that."]}}}, "run_times": {"about": "Measured hours of all the calculations that this pair draws on, most of which other records share. A card is a GPU.", "programs": ["dft", "dft", "PET-MAD-S 1.6.0", "dft-python", "simple-dftd3 1.7"], "r²SCAN+rVV10": {"core_hours": 975.32, "card_hours": 0.19}, "rev-vdW-DF2": {"core_hours": 173.26}, "optB88-vdW": {"core_hours": 168.75}, "HSE06-D3(BJ)": {"core_hours": 0.69, "card_hours": 0.28}, "ωB97M-V": {"core_hours": 1.66, "card_hours": 0.67}, "searches, and other runs": {"core_hours": 882.98, "card_hours": 0.29}}}